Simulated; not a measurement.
{"formula": "In3(PO4)2", "space_group": "I-43d", "property": "vacancy", "of": {"defect": "P vacancy", "charge": 0}, "method": {"name": "r²SCAN supercell, relaxed in a fixed cell", "program": "dft", "known_error": "In 25 pure metals the vacancy's energy was 0.3 eV from the measured one on average and up to 1.1 eV off, and five vacancies other than O's in compounds with a gap were 0.2 to 1.1 eV too low; no alloy or metallic compound was checked, and of magnetic compounds only two oxides, whose O vacancies were 0.3 and 0.9 eV too high."}, "notes": ["Only the neutral defect was calculated, though in a crystal with a gap a charged one may cost less.", "The remaining notes are on the crystal's structure and ground state.", "The gap in r²SCAN is typically 20 to 30% too narrow, by our tests."], "values": {"formation_energy_with_its_atom_put_in_its_element_eV": null, "element_as": null, "change_of_net_moment_muB": null}, "structure": {"cell": {"a": 11.165}, "sites": [["In", "24d", 0.2558, 0, 0.25], ["P", "16c", 0.0452, 0.0452, 0.0452], ["O", "16c", 0.214, 0.214, 0.214], ["O", "48e", 0.0376, 0.3812, 0.1263]], "relaxed_in": "r²SCAN", "starting_structure": "a measured one from the Crystallography Open Database"}, "ground_state": {"method": "r²SCAN", "program": "dft", "energy_above_hull_meV_per_atom": 0, "magnetic_order": "none"}, "notes_on_the_results": {"notes": ["Its energy isn't settled. Of the 66 atoms over 5.0 Å away, it moves 3 by more than the 0.5 Å that is allowed. The largest such move is O's 0.51 Å, so the supercell may be too small for it, or the crystal unstable. In a supercell of 104 atoms that repeats every 11.2 Å, the calculation gave 9.72 eV for the vacancy, against black P (space group Cmce; measured enthalpies usually start from red P or else from white P, which lies higher). The cell's net moment changed by 0.73 μB. A lone vacancy's energy in this crystal may be very different, so nothing here counts as a value. A learned potential (PET-OMat) gave DFT its first guess. Five further starting structures for DFT had a new bond or two between the vacancy's anions, or one anion moved into the empty site. Those gave no clearly lower form."]}, "run_times": {"this_property": ["The learned potential PET-OMat, relaxations of a supercell with a vacancy (103 atoms, 1 defect position): 4.5 min on 16 vCPUs (AMD EPYC).", "r²SCAN relaxation in a fixed cell, 15 runs (4 k-points): from 44 s (103 atoms, 14 steps) to 2.8 min (103 atoms, spin-polarised, 6 steps) on 16 vCPUs, summing to 21 min.", "r²SCAN single point, 17 runs: from 25 s (52 atoms, 54 k-points) to 99 s (103 atoms, 3×3×3 k-mesh, spin-polarised) on 16 vCPUs, summing to 15 min.", "r²SCAN single point (52 atoms, 2×2×2 k-mesh): 27 s on 4 vCPUs (Intel Xeon).", "Together these used 11 vCPU-hours.", "Its runs, timed or not, include those on the perfect crystal, but not any shared ones behind its element's energy."]}}